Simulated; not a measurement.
{"formula": "RhIn3", "space_group": "P4_2/mnm", "property": "pair of antisites", "of": {"defect": "In and Rh on each other's sites", "charge": 0}, "method": {"name": "r²SCAN supercell, relaxed in a fixed cell", "program": "dft", "known_error": "It wasn't checked against measurement; in seven tests a larger cell changed it by up to 0.34 eV, and may change it by more where the two atoms aren't neighbours or leave their sites."}, "notes": ["An element's sites are numbered in the order in which the structure lists them."], "caution": "The crystal's structure or ground state is in some doubt; see the notes after the results.", "structure": {"cell": {"a": 7.027, "c": 7.19}, "sites": [["Rh", "4f", 0.1562, 0.1562, 0], ["In", "4c", 0, 0.5, 0], ["In", "8j", 0.3484, 0.3484, 0.258]], "relaxed_in": "r²SCAN", "starting_structure": "a calculated one from the Materials Project"}, "values": {"energy_to_exchange_two_nearby_atoms_eV": null}, "ground_state": {"method": "r²SCAN", "program": "dft", "energy_above_hull_meV_per_atom": 0, "magnetic_order": "none"}, "notes_on_the_results": {"notes": ["Its energy isn't settled. It moves atoms over 5.0 Å away by up to 0.5 Å, so the whole supercell is changing its structure. In a supercell of 48 atoms that repeats every 9.9 Å, the calculation gave 1.99 eV for the exchange of In1–Rh (2.65 Å). A lone swap's energy in this crystal may be very different, so nothing here counts as a value. A learned potential (PET-OMat) gave DFT its first guess.", "The remaining notes are on the crystal's structure and ground state.", "Learned potentials relaxed some other structures of this formula and put them higher, and DFT didn't calculate them, so one may still be lower."]}, "run_times": {"this_property": ["The learned potential PET-OMat, relaxations of a supercell with an antisite pair (48 atoms, 3 defect positions): 61 s on 16 vCPUs (Intel Xeon).", "r²SCAN relaxation in a fixed cell, 6 runs (48 atoms, 18 k-points): from 7.9 min (7 steps) to 27 min (24 steps) on 16 vCPUs (AMD EPYC), summing to 75 min.", "r²SCAN single point, 15 runs: from 37 s (16 atoms, 432 k-points) to 14 min (48 atoms, 144 k-points) on 16 vCPUs, summing to 1.7 h.", "r²SCAN single point (16 atoms, 54 k-points): 15 s on 4 vCPUs (AMD EPYC).", "Together these used 47 vCPU-hours.", "Its runs, timed or not, include those on the perfect crystal."]}}